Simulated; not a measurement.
{"formula": "Sn4SbAs5", "space_group": "I4/mmm", "property": "Mössbauer parameters", "of": {"nucleus": "121Sb"}, "method": {"name": "r²SCAN", "program": "dft", "known_error": "In our tests its isomer shifts missed 16 measured ones by 0.5 mm/s on average, and its quadrupole couplings missed 83 measured ones of various elements, three of them Sb's, by 10% in the median."}, "notes": ["The parameters are for atoms at rest. Velocities are for the γ ray of 37.13 keV. The coupling is eQVzz, for the ground level's tabulated quadrupole moment Q of −543 mb (Stone, IAEA, INDC(NDS)-0833, 2021).", "The isomer shift is against InSb, from the density at the nucleus by a straight line that is fitted to the measured shifts of 16 sites. In our tests that line put InSb itself at +0.47 mm/s, and not at zero. How well it ranks similar crystals hasn't been tested.", "Spin–orbit coupling is left out, which can move the gradients at and beside Sn and Sb. In our tests it moved some heavy elements' by next to nothing, and Bi's in Bi₂Se₃ by over half."], "caution": "Some of these results are doubtful; see the notes after them.", "structure": {"cell": {"a": 4.08, "c": 28.746}, "sites": [["Sn", "4e", 0, 0, 0.2003], ["Sn", "4e", 0, 0, 0.3999], ["Sb", "2a", 0, 0, 0], ["As", "2b", 0, 0, 0.5], ["As", "4e", 0, 0, 0.1001], ["As", "4e", 0, 0, 0.2999]], "relaxed_in": "r²SCAN", "starting_structure": "a calculated one from the Alexandria database"}, "values": {"sites": {"Sb": {"isomer_shift_mm_per_s": -3.67, "quadrupole_coupling_mm_per_s": -1.49, "Vzz_1e21_V_per_m2": 3.41, "asymmetry": 0, "Vzz_axis": "along c (towards a neighbouring As)"}}}, "ground_state": {"method": "r²SCAN", "program": "dft", "energy_above_hull_meV_per_atom": 43, "magnetic_order": "none"}, "notes_on_the_results": {"notes": ["At Sb, a coarser mesh of k-points changes the quadrupole coupling by 0.10 mm/s.", "By Löwdin's projections, Sb's valence shell holds 1.78 s and 2.84 p electrons, of which the p orbital along the axis of Vzz holds 0.92 electrons, and the two across it 0.96 each on average. These counts move charge from anions to cations, so they compare only between sites with like neighbours, and to about 0.03 electron. In our tests an imbalance of under 0.2 electron followed the gradient poorly. In a few test crystals an s electron was worth about −19 mm/s of shift, and a p electron +1."]}, "run_times": {"this_property": ["r²SCAN single point with electric field gradients, 2 runs (10 atoms): 12 s (1,024 k-points) and 14 s (1,600 k-points) on 16 vCPUs (AMD EPYC).", "r²SCAN single point (10 atoms, 400 k-points): 27 s on 4 vCPUs (AMD EPYC).", "Together these used 8.7 vCPU-minutes."]}}